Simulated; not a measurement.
{"formula": "BAs", "space_group": "F-43m", "property": "the electronic and static permittivities, Born charges and optical vibrations at Γ", "method": {"name": "the dielectric response, starting from the crystal as relaxed in HSE06", "program": "our DFT code", "run_in": "HSE06", "as_run": ["Our DFT code calculated the response to a field and the vibrations at Γ by perturbation theory in HSE06, for the relaxed crystal."], "by_quantity": ["birefringence: HSE06, of the electrons alone, at long wavelengths; in size", "refractive index: HSE06, of the electrons alone, at long wavelengths"], "in_general": "Perturbation theory gives the electronic permittivity and, except in most magnets, the Born charges. Where it can't take the ground state's functional, another stands in. Harmonic vibrations give the ions' part. Against measurements, r²SCAN's electronic permittivity was typically 5% off (HSE06's 2%), at worst 31% high or 66% low, and the top frequency 3%. Across 120 crystals, r²SCAN's static permittivity was typically 4% off below 20, and 21% above. Our DFT code gives the electrons' response and force constants. A repeat uses VASP. Our own scripts take slopes where runs give only forces or Berry phases, impose symmetry and sum rules, find the modes, and apply Gonze and Lee's formulas."}, "notes": ["Our DFT code calculated the response to a field and the vibrations at Γ by perturbation theory in HSE06, for the relaxed crystal."], "values": {"electronic_permittivity": 8.91, "static_permittivity": 9.0, "refractive_index": 2.984, "birefringence": 0, "lowest_optical_vibration_at_Γ_in_cm⁻¹": 718, "highest_vibration_at_Γ_without_the_longitudinal_shift_in_cm⁻¹": 718, "highest_vibration_at_Γ_with_the_longitudinal_shift_in_cm⁻¹": 721}, "structure": {"cell": {"a": 4.772}, "sites": [["B", "4a", 0, 0, 0], ["As", "4c", 0.25, 0.25, 0.25]], "relaxed_in": "HSE06", "starting_structure": "a measured one from the Crystallography Open Database"}, "notes_on_the_results": {"notes": ["Electronic permittivity ε∞, with the ions held: 8.91. Well below the gap and above the vibrations, the mean gives a refractive index of 2.984.", "Born charges in e, as means over directions: B −0.45, As +0.45.", "Static permittivity, with the ions free and the cell held: 8.98. The ions' part comes from the vibration at 718 cm⁻¹, whose kinetic energy is 87% B and 13% As.", "Optical vibrations at Γ, without the longitudinal shift, in cm⁻¹: 718* (×3). Those marked * are infrared-active. With the field that a long polar wave brings, the highest frequency in any direction is 721 cm⁻¹."]}, "run_times": {"this_calculation": ["Our DFT code, HSE06 DFPT Γ-point phonons with their ground state (2 atoms, 7×7×7 k-mesh): 24 s on 16 vCPUs (Intel Xeon).", "Our DFT code, HSE06 single point (2 atoms, 5×5×5 k-mesh): 2 s on 16 vCPUs (Intel Xeon).", "Our DFT code, HSE06 DFPT permittivity and Born charges with their ground state (2 atoms, 5×5×5 k-mesh, 6×6×6 k-mesh for the field's response in a reduced basis, 4×4×4 k-mesh for the exact exchange in that response): 35 s on 16 vCPUs (Intel Xeon).", "Together these used 16 vCPU-minutes."]}}